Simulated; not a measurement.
{"formula": "YRu3Si2", "space_group": "P6/mmm", "property": "magnetic ordering temperature, exchange couplings and magnons", "method": {"name": "r²SCAN linear response, with a classical Monte Carlo", "program": "The DFT code and UppASD 6.0.2"}, "notes": ["The spins are turned slightly, with all the electrons free to relax, and the energy is mapped on E = −Σ J e·e over pairs of unit vectors, so a positive J favours parallel spins.", "The Curie–Weiss temperature is much rougher than an ordering temperature, and can have the wrong sign where couplings compete.", "A coupling's neighbours are the number of such pairs that an atom of its first site has, on average."], "caution": "Some of these results are doubtful; see the notes after them.", "structure": {"cell": {"a": 5.52, "c": 3.63}, "sites": [["Y", "1a", 0, 0, 0], ["Ru", "3g", 0.5, 0, 0.5], ["Si", "2c", "1/3", "2/3", 0]], "relaxed_in": "r²SCAN", "starting_structure": "a calculated one from the Materials Project"}, "values": {"curie_temperature_K": 122, "mean_field_temperature_K": 166, "curie_weiss_temperature_K": 166, "model_keeps_the_order": true, "magnon_bandwidth_meV": 422, "mean_spins_with_what_they_induce_μB": {"Ru": 0.32}, "chief_couplings": [{"pair": "Ru–Ru", "distance_Å": 2.76, "neighbours": 4, "J_meV": 6.78}, {"pair": "Ru–Ru", "distance_Å": 3.63, "neighbours": 2, "J_meV": 1.87}, {"pair": "Ru–Ru", "distance_Å": 4.56, "neighbours": 8, "J_meV": -0.22}, {"pair": "Ru–Ru", "distance_Å": 5.52, "neighbours": 4, "J_meV": 2.27}, {"pair": "Ru–Ru", "distance_Å": 5.52, "neighbours": 2, "J_meV": 0.42}, {"pair": "Ru–Ru", "distance_Å": 6.0, "neighbours": 8, "J_meV": 0.37}, {"pair": "Ru–Ru", "distance_Å": 6.61, "neighbours": 8, "J_meV": -0.25}, {"pair": "Ru–Ru", "distance_Å": 6.61, "neighbours": 4, "J_meV": -0.07}, {"pair": "Ru–Ru", "distance_Å": 7.26, "neighbours": 2, "J_meV": -0.86}]}, "ground_state": {"method": "r²SCAN", "program": "dft", "energy_above_hull_meV_per_atom": 113, "magnetic_order": "ferromagnetic", "kind_of_order_is_decided_in_this_method": false}, "notes_on_the_results": {"notes": ["In this calculation it is a metal.", "All of one atom's couplings add up to: Ru +42.9 meV. The model fades them out between 12 and 24 Å, and each sum is of the faded ones, though the chief couplings are given whole.", "This order isn't quite stable in the model, but cooling it in UppASD finds nothing that is lower by a thousandth of its energy.", "In one direction its order has next to no stiffness, since its layers or chains are hardly coupled or since couplings cancel, and a lone layer or chain of such spins never quite orders. So the Monte Carlo's figure is only an estimate: the temperature at which the order spreads across the finite sample that was simulated, or across one of its layers. Whether and where the real crystal orders would depend on its anisotropy and on quantum fluctuations, which are left out.", "The magnons are from linear spin-wave theory without anisotropy, and some spins twist almost freely, at least in one direction, so no stiffness is given for the long waves. The higher magnons would be broadened by the electrons' spin flips. The model holds these small moments at a fixed size, so its magnons may be far off.", "The response is on a k-mesh of 1,134 points, with a smearing of 0.1 eV.", "Moments this small change their size as they turn, which the model leaves out, so the temperatures may be wrong by a factor of two or more.", "A metal's distant couplings converge slowly. In our test on 142 metals of up to 16 atoms, by the force theorem, a k-mesh 1.5 times as fine, with the couplings faded out by 36 Å, changed the mean-field temperature by a median 1%. It changed those stiffnesses and magnon speeds that we would give as values by a median 3%, and one in ten by over 14%, and it reversed the order's stability against small turns in 9 of the metals.", "The remaining notes are on the crystal's structure and ground state.", "The magnetic order is undecided, since the lowest states are too close to rank with confidence. DFT often gives a metal weak moments that the real one lacks, so this one's may not be real.", "The ground state leaves out spin–orbit coupling, which is strong on Ru, and can change or remove the moments, and with them the order and any gap."]}, "run_times": {"this_property": ["r²SCAN single point (6 atoms, 200 k-points, spin-polarised, light settings): 5 s on 4 vCPUs (AMD EPYC).", "r²SCAN single point with exchange couplings (6 atoms, 1,134 k-points, spin-polarised): 13 min on 4 vCPUs (Intel Xeon).", "UppASD, classical Heisenberg Monte Carlo temperature scan with the model's ground state and spin waves (3 spins and 2,694 couplings per cell, supercells of some thousands of spins): 10 min on 4 vCPUs (AMD EPYC).", "Together these used 92 vCPU-minutes."]}}